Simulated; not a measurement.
{"formula": "K3Ce3HfSe8", "space_group": "R-3m", "property": "magnetic ground state among collinear orders", "method": {"name": "r²SCAN+rVV10", "program": "dft", "known_error": "On compounds of Ce, Yb and the actinides in our tests, it told rightly whether a magnet has a net moment or is an antiferromagnet in 29 of 41, and gave moments to 30 of 43 that have no magnetic order. Its competing phases and elements may have used any of our builds. Put on one zero, their energies agreed within 0.13 meV per atom in nine of ten, but about one magnetic run in fifty ended in another state."}, "notes": ["The moments are spins alone, and a site's is that within a sphere whose radius is about 0.4 of its atom's shortest bond.", "The values with spin–orbit coupling rest on a further run, with no atom moved and the spins started along c. All the others leave it out. A small change in Ce's spin doesn't show that the coupling matters little.", "r²SCAN leaves the 4f electron of trivalent Ce at the Fermi level, which can make an insulator a metal. A partly filled 4f shell has several states in r²SCAN, and a calculation can end in one that is up to 0.1 eV per atom above the lowest.", "Beside the open 4f shell of trivalent Ce, Eu or Yb, the gap in r²SCAN+rVV10 usually opens at the 4f levels, and was 4 to 8 times too narrow in our tests on five oxides.", "The moment on Ce is the spin alone, without the orbital moment, which opposes the spin and is usually larger."], "caution": "Some of these results are doubtful; see the notes after them.", "values": {"magnetic_order": "ferromagnetic", "kind_of_order_is_decided_in_this_method": false, "net_moment_μB_per_formula_unit": 3.0, "magnetisation_T": 0.073, "site_moments_μB": {"Ce": 1.01}, "with_spin_orbit": {"sizes_of_spin_moments_μB": {"Ce": 1.0}, "net_spin_moment_μB_per_formula_unit": 2.97}, "without_it_on_the_same_k_points": {"sizes_of_spin_moments_μB": {"Ce": 1.01}, "net_spin_moment_μB_per_formula_unit": 3.0}, "list_of_orders": [{"order": "spins opposed in 2/3 of the Ce–Ce pairs at 4.24 Å, 2/3 at 7.35 Å and 2/3 at 8.04 Å", "energy_meV_per_magnetic_atom": -127}, {"order": "spins opposed in 2/3 of the Ce–Ce pairs at 4.24 Å, 1/3 at 7.35 Å and 1/3 at 8.04 Å", "energy_meV_per_magnetic_atom": -126}, {"order": "spins opposed in none of the Ce–Ce pairs at 4.24 Å, none at 7.35 Å and all at 8.04 Å", "energy_meV_per_magnetic_atom": -126}, {"order": "spins opposed in 2/3 of the Ce–Ce pairs at 4.24 Å, 1/3 at 7.35 Å and 2/3 at 8.04 Å", "energy_meV_per_magnetic_atom": -126}, {"order": "parallel spins", "energy_meV_per_magnetic_atom": 0}]}, "structure": {"cell": {"a": 8.49, "c": 22.971}, "sites": [["K", "9d", 0.5, 0, 0.5], ["Ce", "9e", 0.5, 0, 0], ["Hf", "3a", 0, 0, 0], ["Se", "6c", 0, 0, 0.2615], ["Se", "18h", 0.1526, 0.8474, 0.0666]], "relaxed_in": "r²SCAN+rVV10", "starting_structure": "a calculated one from the Alexandria database"}, "ground_state": {"method": "r²SCAN+rVV10", "program": "dft", "energy_above_hull_meV_per_atom": 25}, "notes_on_the_results": {"notes": ["By their coarse meshes of k-points, the list's energies can be several meV off.", "The magnetic order is undecided, since the lowest states are too close to rank with confidence. One of them has opposed spins and no net moment, and the values are for another.", "No state is clearly lower than this one, of those found from six collinear starts. The list's distances and energies, per Ce, are from rougher runs with fewer k-points, on the structure relaxed from parallel spins. With the full k-points, and relaxed only where that promised a gain, the best other state (spins opposed in 2/3 of the pairs at 4.24 Å, 1/3 at 7.35 Å and 1/3 at 8.04 Å) lies 0.2 meV per Ce lower. That is so slight that parallel spins are shown by convention. The gap depends on the order: in r²SCAN+rVV10 and on the same k-points, another state, with opposed spins and no net moment, has a gap that is 0.07 eV wider. The list leaves out the state without moments, which lies at +506.", "Started afresh as the opposed orders were, parallel spins lie at −126 meV per Ce too, with another filling of the orbitals. So the differences from parallel spins in the list aren't couplings of the spins, and the order is in doubt."]}}